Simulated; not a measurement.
{"formula": "Ga2S3", "space_group": "Cc", "property": "optical phonons", "units": {"highest phonon at Γ without LO–TO splitting": "cm⁻¹", "highest phonon at Γ with LO–TO splitting": "cm⁻¹", "TO phonon at Γ": "cm⁻¹", "LO phonon at Γ": "cm⁻¹"}, "notes": ["The starting structure is a measured one from the Crystallography Open Database, with 10 atoms in the primitive cell.", "A method without structure_from relaxed the crystal itself. Its time sums all of its runs on this crystal, with any search of magnetic orders. A method with structure_from starts from that ground state, whose runs its time leaves out, and so does one with relaxed_again_from, which then relaxes the crystal by its own method. Runs on elements and free atoms, which many crystals share, are mostly left out too. Machines differ, so like runs' times can differ severalfold. K-points are counted before symmetry."], "notes_on_several_methods": [{"methods": ["B3LYP", "HSE06", "HSE06+D3", "HSEsol", "PBE0", "r²SCAN0", "r²SCANh"], "note": "The force constants come from a coarser k-mesh than usual, and are corrected by the change that r²SCAN shows between the two."}, {"methods": ["B3LYP in our DFT code, on the structure from B3LYP", "HSE06 in our DFT code, on the structure from HSE06", "PBE0 in our DFT code, on the structure from PBE0", "r²SCAN0 in our DFT code, on the structure from r²SCAN0", "r²SCANh in our DFT code, on the structure from r²SCANh"], "note": "Those differ slightly, which adds to the error of any difference between the runs, and can by itself fail a check."}], "caution": "Some of these results are doubtful; see the notes after them.", "calculated": {"learned potentials": [{"method": "PET-MAD, harmonic, on a structure that the potential relaxed and DFT didn't", "program": "the learned potential PET-MAD", "relaxed_again_from": "r²SCAN", "calculation": "harmonic phonons in a learned potential", "values": {"highest phonon at Γ without LO–TO splitting": 400}, "vCPU_hours": 0.054, "longest_run": "phonopy, phonon spectrum and thermal properties from given force constants (10 atoms): 2 s on 4 vCPUs (AMD EPYC)"}, {"method": "PET-OMAD, harmonic, on a structure that the potential relaxed and DFT didn't", "program": "the learned potential PET-OMAD", "relaxed_again_from": "r²SCAN", "calculation": "harmonic phonons in a learned potential", "values": {"highest phonon at Γ without LO–TO splitting": 393}, "vCPU_hours": 0.042, "longest_run": "phonopy, phonon spectrum and thermal properties from given force constants (10 atoms): 2 s on 4 vCPUs (AMD EPYC)"}, {"method": "PET-OMat, harmonic, on a structure that the potential relaxed and DFT didn't", "program": "the learned potential PET-OMat", "relaxed_again_from": "r²SCAN", "calculation": "harmonic phonons in a learned potential", "values": {"highest phonon at Γ without LO–TO splitting": 388}, "vCPU_hours": 0.024, "longest_run": "phonopy, phonon spectrum and thermal properties from given force constants (10 atoms): 2 s on 4 vCPUs (AMD EPYC)"}], "the local density approximation": [{"method": "LDA", "program": "our DFT code", "structure_from": "LDA", "calculation": "lattice dynamics at Γ", "values": {"highest phonon at Γ without LO–TO splitting": 398}, "vCPU_hours": 0.084, "longest_run": "Our DFT code, LDA DFPT Γ-point phonons with their ground state (10 atoms, 72 k-points): 19 s on 16 vCPUs (AMD EPYC)"}, {"method": "LDA", "program": "our DFT code", "structure_from": "LDA", "calculation": "the dielectric response", "qualified_as": {"TO phonon at Γ": "the highest polar mode's", "LO phonon at Γ": "the highest of several in any direction"}, "values": {"highest phonon at Γ with LO–TO splitting": 424, "TO phonon at Γ": 398, "LO phonon at Γ": 424}, "vCPU_hours": 0.23, "longest_run": "Our DFT code, LDA DFPT Γ-point phonons, permittivity and Born charges with their ground state (10 atoms, 72 k-points, 7×7×7 k-mesh for the density and further k-points of its own for the field's response): 51 s on 16 vCPUs (AMD EPYC)"}], "GGAs": [{"method": "AM05", "program": "VASP 6.6.1", "structure_from": "AM05", "calculation": "lattice dynamics at Γ", "values": {"highest phonon at Γ without LO–TO splitting": 395}}, {"method": "BLYP", "program": "our DFT code", "structure_from": "BLYP", "calculation": "lattice dynamics at Γ", "values": {"highest phonon at Γ without LO–TO splitting": 364}, "vCPU_hours": 0.093, "longest_run": "Our DFT code, BLYP DFPT Γ-point phonons with their ground state (10 atoms, 100 k-points): 21 s on 16 vCPUs (AMD EPYC)"}, {"method": "BLYP", "program": "our DFT code", "structure_from": "BLYP", "calculation": "the dielectric response", "qualified_as": {"TO phonon at Γ": "the highest polar mode's", "LO phonon at Γ": "the highest of several in any direction"}, "caution": "Some of these results are doubtful; see the notes after them.", "values": {"highest phonon at Γ with LO–TO splitting": 390, "TO phonon at Γ": 364, "LO phonon at Γ": 390}, "vCPU_hours": 0.23, "longest_run": "Our DFT code, BLYP DFPT Γ-point phonons, permittivity and Born charges with their ground state (10 atoms, 100 k-points, 100-point k-mesh for the density and further k-points of its own for the field's response): 52 s on 16 vCPUs (AMD EPYC)", "notes_on_the_results": {"notes": ["In BLYP, whose gaps are usually too narrow, the least direct gap is only 1.37 eV, so ε∞, which screens the LO–TO splitting, may be too large."]}}, {"method": "PBE", "program": "our DFT code", "structure_from": "PBE", "calculation": "lattice dynamics at Γ", "values": {"highest phonon at Γ without LO–TO splitting": 383}, "vCPU_hours": 0.21, "longest_run": "Our DFT code, PBE DFPT Γ-point phonons with their ground state (10 atoms, 4×4×4 k-mesh): 48 s on 16 vCPUs (AMD EPYC)"}, {"method": "PBE", "program": "our DFT code", "structure_from": "PBE", "calculation": "the dielectric response", "qualified_as": {"TO phonon at Γ": "the highest polar mode's", "LO phonon at Γ": "the highest of several in any direction"}, "values": {"highest phonon at Γ with LO–TO splitting": 409, "TO phonon at Γ": 383, "LO phonon at Γ": 409}, "vCPU_hours": 0.33, "longest_run": "Our DFT code, PBE DFPT Γ-point phonons, permittivity and Born charges with their ground state (10 atoms, 4×4×4 k-mesh, 4×4×4 k-mesh for the field's response in a reduced basis): 75 s on 16 vCPUs (AMD EPYC)"}, {"method": "PBEsol", "program": "our DFT code", "structure_from": "PBEsol", "calculation": "lattice dynamics at Γ", "values": {"highest phonon at Γ without LO–TO splitting": 393}, "vCPU_hours": 0.062, "longest_run": "Our DFT code, PBEsol DFPT Γ-point phonons with their ground state (10 atoms, 72 k-points): 14 s on 16 vCPUs (AMD EPYC)"}, {"method": "PBEsol", "program": "our DFT code", "structure_from": "PBEsol", "calculation": "the dielectric response", "qualified_as": {"TO phonon at Γ": "the highest polar mode's", "LO phonon at Γ": "the highest of several in any direction"}, "values": {"highest phonon at Γ with LO–TO splitting": 419, "TO phonon at Γ": 393, "LO phonon at Γ": 419}, "vCPU_hours": 0.38, "longest_run": "Our DFT code, PBEsol DFPT Γ-point phonons, permittivity and Born charges with their ground state (10 atoms, 72 k-points, further k-points of its own for the field's response): 86 s on 16 vCPUs (Intel Xeon)"}, {"method": "PBEsol, harmonic, on the crystal relaxed again in that", "program": "our DFT code", "relaxed_again_from": "r²SCAN", "calculation": "harmonic phonons", "values": {"highest phonon at Γ without LO–TO splitting": 393, "highest phonon at Γ with LO–TO splitting": 418}, "vCPU_hours": 5.3, "longest_run": "Our DFT code, PBEsol single point (20 atoms, 64 k-points): 39 s on 16 vCPUs (Intel Xeon)"}, {"method": "revPBE", "program": "our DFT code", "structure_from": "revPBE", "calculation": "lattice dynamics at Γ", "values": {"highest phonon at Γ without LO–TO splitting": 379}, "vCPU_hours": 0.062, "longest_run": "Our DFT code, revPBE DFPT Γ-point phonons with their ground state (10 atoms, 4×4×4 k-mesh): 14 s on 16 vCPUs (AMD EPYC)"}, {"method": "revPBE", "program": "our DFT code", "structure_from": "revPBE", "calculation": "the dielectric response", "qualified_as": {"TO phonon at Γ": "the highest polar mode's", "LO phonon at Γ": "the highest of several in any direction"}, "values": {"highest phonon at Γ with LO–TO splitting": 405, "TO phonon at Γ": 379, "LO phonon at Γ": 405}, "vCPU_hours": 0.14, "longest_run": "Our DFT code, revPBE DFPT Γ-point phonons, permittivity and Born charges with their ground state (10 atoms, 4×4×4 k-mesh, 4×4×4 k-mesh for the density and further k-points of its own for the field's response): 32 s on 16 vCPUs (AMD EPYC)"}, {"method": "RPBE", "program": "our DFT code", "structure_from": "RPBE", "calculation": "lattice dynamics at Γ", "values": {"highest phonon at Γ without LO–TO splitting": 377}, "vCPU_hours": 0.062, "longest_run": "Our DFT code, RPBE DFPT Γ-point phonons with their ground state (10 atoms, 4×4×4 k-mesh): 14 s on 16 vCPUs (AMD EPYC)"}, {"method": "RPBE", "program": "our DFT code", "structure_from": "RPBE", "calculation": "the dielectric response", "qualified_as": {"TO phonon at Γ": "the highest polar mode's", "LO phonon at Γ": "the highest of several in any direction"}, "values": {"highest phonon at Γ with LO–TO splitting": 403, "TO phonon at Γ": 377, "LO phonon at Γ": 403}, "vCPU_hours": 0.17, "longest_run": "Our DFT code, RPBE DFPT Γ-point phonons, permittivity and Born charges with their ground state (10 atoms, 4×4×4 k-mesh, 4×4×4 k-mesh for the density and further k-points of its own for the field's response): 38 s on 16 vCPUs (AMD EPYC)"}], "GGAs with dispersion forces": [{"method": "BEEF-vdW", "program": "VASP 6.6.1", "structure_from": "BEEF-vdW", "calculation": "lattice dynamics at Γ", "values": {"highest phonon at Γ without LO–TO splitting": 379}}, {"method": "optB86b-vdW", "program": "VASP 6.6.1", "structure_from": "optB86b-vdW", "calculation": "lattice dynamics at Γ", "values": {"highest phonon at Γ without LO–TO splitting": 384}}, {"method": "optB88-vdW", "program": "VASP 6.6.1", "structure_from": "optB88-vdW", "calculation": "lattice dynamics at Γ", "values": {"highest phonon at Γ without LO–TO splitting": 378}}, {"method": "PBE+D3", "program": "our DFT code", "structure_from": "PBE+D3", "calculation": "lattice dynamics at Γ", "values": {"highest phonon at Γ without LO–TO splitting": 391}, "vCPU_hours": 0.24, "longest_run": "Our DFT code, PBE+D3 DFPT Γ-point phonons with their ground state (10 atoms, 72 k-points): 55 s on 16 vCPUs (AMD EPYC)"}, {"method": "PBE+D3", "program": "our DFT code", "structure_from": "PBE+D3", "calculation": "the dielectric response", "qualified_as": {"TO phonon at Γ": "the highest polar mode's", "LO phonon at Γ": "the highest of several in any direction"}, "values": {"highest phonon at Γ with LO–TO splitting": 417, "TO phonon at Γ": 391, "LO phonon at Γ": 417}, "vCPU_hours": 0.58, "longest_run": "Our DFT code, PBE+D3 DFPT Γ-point phonons, permittivity and Born charges with their ground state (10 atoms, 72 k-points, 192-point k-mesh for the field's response in a reduced basis): 2.2 min on 16 vCPUs (AMD EPYC)"}, {"method": "rev-vdW-DF2", "program": "VASP 6.6.1", "structure_from": "rev-vdW-DF2", "calculation": "lattice dynamics at Γ", "values": {"highest phonon at Γ without LO–TO splitting": 382}}, {"method": "revPBE+D3", "program": "our DFT code", "structure_from": "revPBE+D3", "calculation": "lattice dynamics at Γ", "values": {"highest phonon at Γ without LO–TO splitting": 396}, "vCPU_hours": 0.049, "longest_run": "Our DFT code, revPBE+D3 DFPT Γ-point phonons with their ground state (10 atoms, 72 k-points): 11 s on 16 vCPUs (AMD EPYC)"}, {"method": "revPBE+D3", "program": "our DFT code", "structure_from": "revPBE+D3", "calculation": "the dielectric response", "qualified_as": {"TO phonon at Γ": "the highest polar mode's", "LO phonon at Γ": "the highest of several in any direction"}, "values": {"highest phonon at Γ with LO–TO splitting": 423, "TO phonon at Γ": 396, "LO phonon at Γ": 423}, "vCPU_hours": 0.12, "longest_run": "Our DFT code, revPBE+D3 DFPT Γ-point phonons, permittivity and Born charges with their ground state (10 atoms, 72 k-points, further k-points of its own for the field's response): 26 s on 16 vCPUs (AMD EPYC)"}, {"method": "rVV10", "program": "VASP 6.6.1", "structure_from": "rVV10", "calculation": "lattice dynamics at Γ", "values": {"highest phonon at Γ without LO–TO splitting": 372}}, {"method": "vdW-DF-cx", "program": "VASP 6.6.1", "structure_from": "vdW-DF-cx", "calculation": "lattice dynamics at Γ", "values": {"highest phonon at Γ without LO–TO splitting": 388}}, {"method": "vdW-DF2", "program": "VASP 6.6.1", "structure_from": "vdW-DF2", "calculation": "lattice dynamics at Γ", "values": {"highest phonon at Γ without LO–TO splitting": 350}}, {"method": "vdW-DF3-opt2", "program": "VASP 6.6.1", "structure_from": "vdW-DF3-opt2", "calculation": "lattice dynamics at Γ", "values": {"highest phonon at Γ without LO–TO splitting": 383}}], "meta-GGAs": [{"method": "LAK", "program": "VASP 6.6.1", "structure_from": "LAK", "calculation": "lattice dynamics at Γ", "values": {"highest phonon at Γ without LO–TO splitting": 406}}, {"method": "MS2", "program": "VASP 6.6.1", "structure_from": "MS2", "calculation": "lattice dynamics at Γ", "values": {"highest phonon at Γ without LO–TO splitting": 407}}, {"method": "OFR2", "program": "VASP 6.6.1", "structure_from": "OFR2", "calculation": "lattice dynamics at Γ", "values": {"highest phonon at Γ without LO–TO splitting": 396}}, {"method": "revTPSS", "program": "VASP 6.6.1", "structure_from": "revTPSS", "calculation": "lattice dynamics at Γ", "values": {"highest phonon at Γ without LO–TO splitting": 392}}, {"method": "r²SCAN", "program": "our DFT code", "structure_from": "r²SCAN", "calculation": "lattice dynamics at Γ", "values": {"highest phonon at Γ without LO–TO splitting": 405}, "vCPU_hours": 0.098, "longest_run": "Our DFT code, r²SCAN DFPT Γ-point phonons with their ground state (10 atoms, 72 k-points): 22 s on 16 vCPUs (AMD EPYC)"}, {"method": "r²SCAN", "program": "our DFT code", "structure_from": "r²SCAN", "calculation": "the dielectric response", "qualified_as": {"TO phonon at Γ": "the highest polar mode's", "LO phonon at Γ": "the highest of several in any direction"}, "values": {"highest phonon at Γ with LO–TO splitting": 432, "TO phonon at Γ": 405, "LO phonon at Γ": 432}, "vCPU_hours": 0.19, "longest_run": "Our DFT code, r²SCAN DFPT Γ-point phonons, permittivity and Born charges with their ground state (10 atoms, 72 k-points, further k-points of its own for the field's response): 42 s on 16 vCPUs (AMD EPYC)"}, {"method": "r²SCAN", "program": "VASP 6.6.1", "structure_from": "r²SCAN", "calculation": "the dielectric response", "qualified_as": {"TO phonon at Γ": "the highest polar mode's", "LO phonon at Γ": "the highest of several in any direction"}, "notes": ["VASP calculated the response to a field from finite fields, and the vibrations at Γ from displacements in r²SCAN, for the crystal as our DFT code relaxed it."], "values": {"highest phonon at Γ with LO–TO splitting": 431, "TO phonon at Γ": 404, "LO phonon at Γ": 431}}, {"method": "r²SCAN+D3", "program": "our DFT code", "structure_from": "r²SCAN+D3", "calculation": "lattice dynamics at Γ", "values": {"highest phonon at Γ without LO–TO splitting": 408}, "vCPU_hours": 0.13, "longest_run": "Our DFT code, r²SCAN+D3 DFPT Γ-point phonons with their ground state (10 atoms, 72 k-points): 30 s on 16 vCPUs (AMD EPYC)"}, {"method": "r²SCAN+D3", "program": "our DFT code", "structure_from": "r²SCAN+D3", "calculation": "the dielectric response", "qualified_as": {"TO phonon at Γ": "the highest polar mode's", "LO phonon at Γ": "the highest of several in any direction"}, "values": {"highest phonon at Γ with LO–TO splitting": 436, "TO phonon at Γ": 408, "LO phonon at Γ": 436}, "vCPU_hours": 0.14, "longest_run": "Our DFT code, r²SCAN+D3 DFPT Γ-point phonons, permittivity and Born charges with their ground state (10 atoms, 72 k-points, further k-points of its own for the field's response): 31 s on 16 vCPUs (AMD EPYC)"}, {"method": "r²SCAN+D4", "program": "our DFT code", "structure_from": "r²SCAN+D4", "calculation": "lattice dynamics at Γ", "values": {"highest phonon at Γ without LO–TO splitting": 408}, "vCPU_hours": 0.5, "longest_run": "Our DFT code, r²SCAN+D4 finite-difference Γ-point phonons with their ground state (10 atoms, 72 k-points): 1.9 min on 16 vCPUs (AMD EPYC)"}, {"method": "r²SCAN+D4", "program": "our DFT code", "structure_from": "r²SCAN+D4", "calculation": "the dielectric response", "qualified_as": {"TO phonon at Γ": "the highest polar mode's", "LO phonon at Γ": "the highest of several in any direction"}, "values": {"highest phonon at Γ with LO–TO splitting": 435, "TO phonon at Γ": 408, "LO phonon at Γ": 435}, "vCPU_hours": 0.57, "longest_run": "Our DFT code, r²SCAN+D4 finite-difference Γ-point phonons with their ground state (10 atoms, 72 k-points): 1.9 min on 16 vCPUs (AMD EPYC)"}, {"method": "r²SCAN+rVV10", "program": "our DFT code", "structure_from": "r²SCAN+rVV10", "calculation": "lattice dynamics at Γ", "values": {"highest phonon at Γ without LO–TO splitting": 406}, "vCPU_hours": 0.23, "longest_run": "Our DFT code, r²SCAN+rVV10 finite-difference Γ-point phonons with their ground state (10 atoms, 72 k-points): 52 s on 16 vCPUs (AMD EPYC)"}, {"method": "r²SCAN+rVV10", "program": "our DFT code", "structure_from": "r²SCAN+rVV10", "calculation": "the dielectric response", "qualified_as": {"TO phonon at Γ": "the highest polar mode's", "LO phonon at Γ": "the highest of several in any direction"}, "values": {"highest phonon at Γ with LO–TO splitting": 434, "TO phonon at Γ": 406, "LO phonon at Γ": 434}, "vCPU_hours": 0.31, "longest_run": "Our DFT code, r²SCAN+rVV10 finite-difference Γ-point phonons with their ground state (10 atoms, 72 k-points): 52 s on 16 vCPUs (AMD EPYC)"}, {"method": "r²SCAN, harmonic", "program": "our DFT code", "structure_from": "r²SCAN", "calculation": "harmonic phonons", "values": {"highest phonon at Γ without LO–TO splitting": 405, "highest phonon at Γ with LO–TO splitting": 432}, "vCPU_hours": 7.9, "longest_run": "Our DFT code, r²SCAN single point (10 atoms, 128 k-points): 52 s on 4 vCPUs (Intel Xeon)"}, {"method": "r²SCAN-L", "program": "VASP 6.6.1", "structure_from": "r²SCAN-L", "calculation": "lattice dynamics at Γ", "values": {"highest phonon at Γ without LO–TO splitting": 395}}, {"method": "SCAN", "program": "VASP 6.6.1", "structure_from": "SCAN", "calculation": "lattice dynamics at Γ", "values": {"highest phonon at Γ without LO–TO splitting": 405}}], "hybrid functionals": [{"method": "B3LYP", "program": "our DFT code", "structure_from": "B3LYP", "calculation": "lattice dynamics at Γ", "values": {"highest phonon at Γ without LO–TO splitting": 394}, "vCPU_hours": 2.8, "longest_run": "Our DFT code, B3LYP DFPT Γ-point phonons with their ground state (10 atoms, 16 k-points): 10 min on 16 vCPUs (AMD EPYC)"}, {"method": "B3LYP", "program": "our DFT code", "structure_from": "B3LYP", "calculation": "the dielectric response", "qualified_as": {"TO phonon at Γ": "the highest polar mode's", "LO phonon at Γ": "the highest of several in any direction"}, "values": {"highest phonon at Γ with LO–TO splitting": 421, "TO phonon at Γ": 394, "LO phonon at Γ": 421}, "vCPU_hours": 4.2, "longest_run": "Our DFT code, B3LYP DFPT Γ-point phonons with their ground state (10 atoms, 16 k-points): 10 min on 16 vCPUs (AMD EPYC)"}, {"method": "HSE06", "program": "our DFT code", "structure_from": "HSE06", "calculation": "lattice dynamics at Γ", "values": {"highest phonon at Γ without LO–TO splitting": 410}, "vCPU_hours": 0.66, "longest_run": "Our DFT code, HSE06 DFPT Γ-point phonons with their ground state (10 atoms, 16 k-points): 1.9 min on 16 vCPUs (AMD EPYC)"}, {"method": "HSE06", "program": "our DFT code", "structure_from": "HSE06", "calculation": "the dielectric response", "qualified_as": {"TO phonon at Γ": "the highest polar mode's", "LO phonon at Γ": "the highest of several in any direction"}, "values": {"highest phonon at Γ with LO–TO splitting": 437, "TO phonon at Γ": 410, "LO phonon at Γ": 437}, "vCPU_hours": 2.3, "longest_run": "Our DFT code, HSE06 DFPT permittivity and Born charges with their ground state (10 atoms, 3×3×3 k-mesh): 5.1 min on 16 vCPUs (AMD EPYC)"}, {"method": "HSE06+D3", "program": "our DFT code", "structure_from": "HSE06+D3", "calculation": "lattice dynamics at Γ", "values": {"highest phonon at Γ without LO–TO splitting": 417}, "vCPU_hours": 0.88, "longest_run": "Our DFT code, HSE06+D3 DFPT Γ-point phonons with their ground state (10 atoms, 3×3×3 k-mesh): 2.6 min on 16 vCPUs (AMD EPYC)"}, {"method": "HSE06+D3", "program": "our DFT code", "structure_from": "HSE06+D3", "calculation": "the dielectric response", "qualified_as": {"TO phonon at Γ": "the highest polar mode's", "LO phonon at Γ": "the highest of several in any direction"}, "values": {"highest phonon at Γ with LO–TO splitting": 446, "TO phonon at Γ": 417, "LO phonon at Γ": 446}, "vCPU_hours": 5.7, "longest_run": "Our DFT code, HSE06 DFPT permittivity and Born charges with their ground state (10 atoms, 3×3×3 k-mesh, 4×4×4 k-mesh for the field's response in a reduced basis, 2×2×2 k-mesh for the exact exchange in that response): 18 min on 16 vCPUs (AMD EPYC)"}, {"method": "HSEsol", "program": "our DFT code", "structure_from": "HSEsol", "calculation": "lattice dynamics at Γ", "values": {"highest phonon at Γ without LO–TO splitting": 415}, "vCPU_hours": 6.3, "longest_run": "Our DFT code, HSEsol DFPT Γ-point phonons with their ground state (10 atoms, 3×3×3 k-mesh): 23 min on 16 vCPUs (AMD EPYC)"}, {"method": "HSEsol", "program": "our DFT code", "structure_from": "HSEsol", "calculation": "the dielectric response", "qualified_as": {"TO phonon at Γ": "the highest polar mode's", "LO phonon at Γ": "the highest of several in any direction"}, "values": {"highest phonon at Γ with LO–TO splitting": 443, "TO phonon at Γ": 415, "LO phonon at Γ": 443}, "vCPU_hours": 11, "longest_run": "Our DFT code, HSEsol DFPT Γ-point phonons with their ground state (10 atoms, 3×3×3 k-mesh): 23 min on 16 vCPUs (AMD EPYC)"}, {"method": "PBE0", "program": "our DFT code", "structure_from": "PBE0", "calculation": "lattice dynamics at Γ", "values": {"highest phonon at Γ without LO–TO splitting": 411}, "vCPU_hours": 3.8, "longest_run": "Our DFT code, PBE0 DFPT Γ-point phonons with their ground state (10 atoms, 16 k-points): 14 min on 16 vCPUs (AMD EPYC)"}, {"method": "PBE0", "program": "our DFT code", "structure_from": "PBE0", "calculation": "the dielectric response", "qualified_as": {"TO phonon at Γ": "the highest polar mode's", "LO phonon at Γ": "the highest of several in any direction"}, "values": {"highest phonon at Γ with LO–TO splitting": 439, "TO phonon at Γ": 411, "LO phonon at Γ": 439}, "vCPU_hours": 4.8, "longest_run": "Our DFT code, PBE0 DFPT Γ-point phonons with their ground state (10 atoms, 16 k-points): 14 min on 16 vCPUs (AMD EPYC)"}, {"method": "r²SCAN0", "program": "our DFT code", "structure_from": "r²SCAN0", "calculation": "lattice dynamics at Γ", "values": {"highest phonon at Γ without LO–TO splitting": 421}, "vCPU_hours": 6.1, "longest_run": "Our DFT code, r²SCAN0 DFPT Γ-point phonons with their ground state (10 atoms, 16 k-points): 22 min on 16 vCPUs (AMD EPYC)"}, {"method": "r²SCAN0", "program": "our DFT code", "structure_from": "r²SCAN0", "calculation": "the dielectric response", "qualified_as": {"TO phonon at Γ": "the highest polar mode's", "LO phonon at Γ": "the highest of several in any direction"}, "values": {"highest phonon at Γ with LO–TO splitting": 450, "TO phonon at Γ": 421, "LO phonon at Γ": 450}, "vCPU_hours": 7.5, "longest_run": "Our DFT code, r²SCAN0 DFPT Γ-point phonons with their ground state (10 atoms, 16 k-points): 22 min on 16 vCPUs (AMD EPYC)"}, {"method": "r²SCANh", "program": "our DFT code", "structure_from": "r²SCANh", "calculation": "lattice dynamics at Γ", "values": {"highest phonon at Γ without LO–TO splitting": 413}, "vCPU_hours": 3.1, "longest_run": "Our DFT code, r²SCANh DFPT Γ-point phonons with their ground state (10 atoms, 16 k-points): 11 min on 16 vCPUs (AMD EPYC)"}, {"method": "r²SCANh", "program": "our DFT code", "structure_from": "r²SCANh", "calculation": "the dielectric response", "qualified_as": {"TO phonon at Γ": "the highest polar mode's", "LO phonon at Γ": "the highest of several in any direction"}, "values": {"highest phonon at Γ with LO–TO splitting": 441, "TO phonon at Γ": 413, "LO phonon at Γ": 441}, "vCPU_hours": 4.2, "longest_run": "Our DFT code, r²SCANh DFPT Γ-point phonons with their ground state (10 atoms, 16 k-points): 11 min on 16 vCPUs (AMD EPYC)"}]}, "notes_on_the_results": {"notes_on_several_methods": [{"methods": ["LDA in our DFT code, on the structure from LDA", "BLYP in our DFT code, on the structure from BLYP", "PBE in our DFT code, on the structure from PBE", "PBEsol in our DFT code, on the structure from PBEsol", "revPBE in our DFT code, on the structure from revPBE", "RPBE in our DFT code, on the structure from RPBE", "revPBE+D3 in our DFT code, on the structure from revPBE+D3", "r²SCAN in our DFT code, on the structure from r²SCAN", "r²SCAN+D3 in our DFT code, on the structure from r²SCAN+D3"], "note": "The k-mesh may be coarse for the vibrations. It wasn't refined further, since a small error in their forces would change the static permittivity by under 4%."}, {"methods": ["B3LYP in our DFT code, on the structure from B3LYP", "HSE06 in our DFT code, on the structure from HSE06", "PBE0 in our DFT code, on the structure from PBE0", "r²SCAN0 in our DFT code, on the structure from r²SCAN0", "r²SCANh in our DFT code, on the structure from r²SCANh"], "note": "The field's k-mesh was a little too coarse. So the response is corrected by two thirds of the change that r²SCAN shows from that mesh to a converged one, since HSE06's electronic permittivity changed by about that share in our tests."}]}}